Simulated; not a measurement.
{"formula": "NaTi2(AsO4)3", "space_group": "R-3c", "property": "band gap", "method": {"name": "HSE06, without phonons or spin–orbit coupling, but for the values that name the coupling", "program": "dft"}, "values": {"band_gap_eV": 4.33, "gap_type": "direct", "valence_top_at": "Γ", "conduction_bottom_at": "Γ", "least_direct_gap_eV": 4.33, "band_gap_with_spin_orbit_eV": 4.33}, "structure": {"cell": {"a": 8.889, "c": 22.172}, "sites": [["Na", "6b", 0, 0, 0], ["Ti", "12c", 0, 0, 0.1422], ["As", "18e", 0.2872, 0, 0.25], ["O", "36f", 0.0191, 0.1899, 0.1879], ["O", "36f", 0.0274, 0.1826, 0.9156]], "relaxed_in": "r²SCAN", "starting_structure": "a calculated one from the Materials Project"}, "ground_state": {"method": "r²SCAN", "program": "dft", "energy_above_hull_meV_per_atom": 0, "band_gap_eV": 3.0, "magnetic_order": "none"}, "notes_on_the_results": {"notes": ["Spin–orbit coupling doesn't change the gap in r²SCAN on this structure, and so is taken not to change HSE06's."], "on_the_method": {"known_error": "In our tests on 35 oxides of early transition metals to which it gave over 4 eV, HSE06's gap was always wider than the measured one, mostly an edge of absorption, by 1.0 eV on average."}}, "run_times": {"this_property": ["HSE06 single point with band energies (36 atoms, 16 k-points, bands at 2 k-points): 42 s on 16 vCPUs (AMD EPYC).", "r²SCAN+SOC single point with band energies (36 atoms, 25 k-points, with a search for the band edges over many further k-points): 35 s on 16 vCPUs (AMD EPYC).", "Together these used 21 vCPU-minutes.", "Of these, the runs added for a study of the band edges with spin–orbit coupling (methods run: r²SCAN+SOC) used 9.3 vCPU-minutes.", "A calculation may also rest on runs that weren't added for it."]}}